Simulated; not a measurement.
{"formula": "Rb2CrO4", "space_group": "Pnma", "property": "dielectric response", "method": {"name": "r²SCAN perturbation theory, at 0 K", "program": "dft", "known_error": "In our tests against measurements, in r²SCAN, electronic permittivities under 5, in transition metals' compounds, were typically 10% off (4 crystals), and static ones under 20 were 4% off (85, mostly measured at room temperature)."}, "notes": ["The indices and the reflectance, at normal incidence, hold well below the gap and above the vibrations, and the polarisability is by Clausius and Mossotti's relation. A single permittivity is a mean over directions, and the single index and the reflectance follow from the mean electronic permittivity. The principal indices are listed lowest first, and the birefringence is their spread.", "Tensors have x along a and y in the plane of a and b, and a Born tensor is that of the atom at its site's listed position, with a row for each direction of the field. An element's sites are numbered in the structure's order.", "The listed frequencies are harmonic, at Γ and transverse, with each degenerate set given once. Stability away from Γ wasn't calculated.", "The remaining notes are on the crystal's structure and ground state.", "In a chromate or an alkali metal's vanadate, the gap in r²SCAN can be too wide, as four were by 15 to 23% in our tests."], "values": {"static_permittivity": 6.6, "electronic_permittivity": 2.69, "ionic_permittivity": 3.91, "refractive_index": 1.64, "principal_refractive_indices": [1.633, 1.643, 1.645], "birefringence": 0.012, "reflectance_below_the_gap": 0.059, "electronic_polarisability_Å3_per_formula_unit": 11.2, "static_permittivity_tensor": [[5.79, 0, 0], [0, 7.35, 0], [0, 0, 6.66]], "electronic_permittivity_tensor": [[2.7, 0, 0], [0, 2.71, 0], [0, 0, 2.67]], "born_charges_e": [{"site": "Rb1", "mean": 1.35, "tensor": [[1.24, 0, 0.02], [0, 1.37, 0], [0.01, 0, 1.43]]}, {"site": "Rb2", "mean": 1.25, "tensor": [[1.37, 0, -0.05], [0, 1.23, 0], [0.02, 0, 1.14]]}, {"site": "Cr", "mean": 2.73, "tensor": [[2.79, 0, -0.05], [0, 2.78, 0], [0.03, 0, 2.62]]}, {"site": "O1", "mean": -1.34, "tensor": [[-0.88, 0, -0.53], [0, -0.76, 0], [-0.47, 0, -2.38]]}, {"site": "O2", "mean": -1.29, "tensor": [[-2.59, 0, -0.03], [0, -0.61, 0], [-0.08, 0, -0.66]]}, {"site": "O3", "mean": -1.35, "tensor": [[-0.97, -0.52, 0.34], [-0.55, -2.0, 0.71], [0.25, 0.67, -1.07]]}], "infrared_active_frequencies_cm-1": [48, 64, 71, 75, 80, 84, 87, 104, 106, 106, 112, 113, 117, 120, 136, 139, 354, 357, 365, 398, 398, 399, 409, 413, 906, 907, 917, 920, 922, 937, 967], "permittivity_that_each_adds": [0.07, 0.04, 0.59, 0.27, 0.05, 0.17, 0.0, 0.28, 0.15, 0.07, 0.58, 0.12, 0.51, 0.25, 0.09, 0.34, 0.0, 0.0, 0.0, 0.01, 0.01, 0.0, 0.01, 0.0, 0.02, 0.0, 0.11, 0.08, 0.1, 0.0, 0.0], "other_optical_frequencies_cm-1": [34, 42, 51, 52, 57, 61, 65, 67, 68, 72, 73, 74, 78, 84, 88, 91, 100, 102, 103, 105, 108, 115, 119, 120, 120, 122, 124, 132, 140, 353, 355, 357, 359, 360, 397, 399, 399, 402, 405, 410, 413, 905, 907, 912, 918, 918, 918, 922, 937, 953], "highest_polar_longitudinal_frequency_cm-1": 976}, "measured": ["Measured: refractive index 1.71 (orthorhombic, at 589 nm)."], "structure": {"cell": {"a": 8.007, "b": 6.042, "c": 10.714}, "sites": [["Rb", "4c", 0.0161, 0.25, 0.1964], ["Rb", "4c", 0.3327, 0.25, 0.9106], ["Cr", "4c", 0.2666, 0.25, 0.5786], ["O", "4c", 0.2053, 0.25, 0.4319], ["O", "4c", 0.471, 0.25, 0.5863], ["O", "8d", 0.1928, 0.0279, 0.6476]], "relaxed_in": "r²SCAN", "starting_structure": "a measured one from the Crystallography Open Database"}, "ground_state": {"method": "r²SCAN", "program": "dft", "energy_above_hull_meV_per_atom": 0, "magnetic_order": "none"}, "notes_on_the_results": {"notes": ["Of the 3.91 that the ions add to the mean permittivity, 0.59 comes from the vibration at 71 cm⁻¹ (kinetic energy 76% O and 19% Rb), 0.58 from that at 112 cm⁻¹ (69% Rb, 18% O and 13% Cr) and 0.51 from that at 117 cm⁻¹ (66% O, 24% Rb and 11% Cr). The polar vibrations' mean frequency, weighted by what each adds and taken over inverse squares, is 100 cm⁻¹. That leaves out those under 64 cm⁻¹, which together add only 0.07.", "The lowest optical vibration's kinetic energy is 59% Rb and 33% O, and the highest one's 68% O and 32% Cr.", "The structure's symmetry forbids piezoelectricity."]}, "run_times": {"this_property": ["r²SCAN DFPT Γ-point phonons, permittivity and Born charges with their ground state (28 atoms, 24 k-points, further k-points of its own for the field's response): 8.5 min on 4 vCPUs (Intel Xeon Platinum 8124M)."]}}